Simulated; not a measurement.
{"formula": "IrPtGe4", "space_group": "I4_1/amd", "property": "orbital make-up of the electronic states", "method": {"name": "r²SCAN, with Löwdin's projections of the states", "program": "our DFT code", "known_error": "In our tests on 61 crystals, our DFT code and VASP agreed within 0.05 eV on a centre and 1 point on a share nine times in ten, but another choice of orbitals often changes a share by 10 to 60% of itself, and typically moves a centre by 0.1 eV, or by 0.3 for an early metal's d and 0.7 for a metal's p."}, "notes": ["Our DFT code projects the states on free atoms' orbitals, made orthogonal by Löwdin's method, and our own script averages over energy, so counts and shares are approximate.", "A shell's centre is the mean energy of the middle 80% of its filled states, over all its element's atoms, and its marks are the means around their 10% and 90% points. Its count includes its share of the bonds, so a formally empty shell has one too.", "Energies are from the Fermi level, and states are counted down to −12 eV, or −17 for Ge 4s and Ge 4p. A shell may have gaps between its marks, so its centre is a mean and needn't be a level. Weight in a distant band can pull a mark far out, and the centre too.", "Densities of states are of both spins, and are converged to about 5%, except beside narrow peaks and in dips. Those at the Fermi level are averaged over about 0.1 eV, so beside a steep edge they take in its tail.", "The rest of the states lies in shells that aren't named, such as most elements' outer s, or in no orbital, as between the atoms. Most metals' empty p shells aren't projected on, so their neighbours' counts and shares take in part of that weight.", "These states are calculated without spin–orbit coupling, which would split Ir 5d and Pt 5d."], "values": {"filled_shells": {"Ir 5d": {"electrons_per_atom": 8.1, "centre_eV": -3.43, "lower_mark_eV": -6.4, "upper_mark_eV": -1.4}, "Pt 5d": {"electrons_per_atom": 8.9, "centre_eV": -4.41, "lower_mark_eV": -6.8, "upper_mark_eV": -2.5}, "Ge 4s": {"electrons_per_atom": 1.5, "centre_eV": -8.93, "lower_mark_eV": -11.8, "upper_mark_eV": -2.5}, "Ge 4p": {"electrons_per_atom": 2.5, "centre_eV": -4.34, "lower_mark_eV": -9.1, "upper_mark_eV": -0.9}}, "states_at_the_fermi_level_per_eV_per_atom": 0.2, "mean_states_per_eV_per_atom_in_ranges_from_the_fermi_level": {"−1.5 to 0 eV": 0.42, "−0.3 to 0 eV": 0.21, "0 to 0.3 eV": 0.24, "0 to 1.5 eV": 0.38}, "shares_at_the_fermi_level_percent": {"Ge 4p": 58, "Ir 5d": 15, "Ge 4s": 11, "Pt 5d": 8, "the rest": 7}, "states_at_the_fermi_level_per_eV_per_atom_of_its_element": {"Ir 5d": 0.18, "Pt 5d": 0.1, "Ge 4s": 0.035, "Ge 4p": 0.18}}, "structure": {"origin_choice": 2, "cell": {"a": 5.966, "c": 11.866}, "sites": [["Ir", "4a", 0, 0.75, 0.125], ["Pt", "4b", 0, 0.25, 0.375], ["Ge", "16f", 0.2445, 0, 0]], "relaxed_in": "r²SCAN", "starting_structure": "a calculated one from the Alexandria database"}, "ground_state": {"method": "r²SCAN", "program": "our DFT code", "energy_above_hull_meV_per_atom": 29, "magnetic_order": "none"}, "notes_on_the_results": {"notes": ["Within 1.5 eV of the Fermi level the density of states, per eV and atom and averaged over about 0.1 eV, is highest (0.60) at the lower end of that range. Within 1.5 eV of the Fermi level it is lowest (0.19) at −0.10 eV."]}, "run_times": {"this_property": ["Our DFT code, r²SCAN single point with density of states (12 atoms, 7×7×7 k-mesh, 13×13×13 k-mesh for the density of states): 26 s on 16 vCPUs (AMD EPYC)."]}}